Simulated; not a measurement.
{"formula": "CsTl3In2Cl6", "space_group": "C2/m", "property": "band gap", "method": {"name": "HSE06, without phonons or spin–orbit coupling, but for the values that name the coupling", "program": "dft", "known_error": "In our tests on ten halides of Tl or Pb, HSE06 without spin–orbit coupling missed the measured gap by 0.3 eV on average, either way."}, "notes": ["The change that spin–orbit coupling makes to the gap is from HSE06 made self-consistent with it.", "In our tests on five halides of Tl or Pb, HSE06's gap with the coupling was 0.4 to 1.0 eV narrower than the measured one.", "Coordinates of k are in the reciprocal axes of the conventional cell."], "caution": "The crystal's structure or ground state is in some doubt; see the notes after the results.", "values": {"band_gap_eV": 3.08, "gap_type": "direct", "valence_top_at": "zone-boundary point k = (1, 0, 0)", "conduction_bottom_at": "zone-boundary point k = (1, 0, 0)", "least_direct_gap_eV": 3.08, "band_gap_with_spin_orbit_eV": 2.89, "gap_type_with_spin_orbit": "indirect", "least_direct_gap_with_spin_orbit_eV": 2.97}, "structure": {"cell": {"a": 17.9, "b": 5.456, "c": 7.929, "beta": 115.43}, "sites": [["Cs", "2a", 0, 0, 0], ["Tl", "2c", 0, 0, 0.5], ["Tl", "4i", 0.3359, 0, 0.2777], ["In", "4i", 0.3226, 0, 0.7644], ["Cl", "4i", 0.1747, 0, 0.4242], ["Cl", "4i", 0.1669, 0, -0.0965], ["Cl", "4i", 0.4885, 0, 0.719]], "relaxed_in": "r²SCAN+rVV10", "starting_structure": "a calculated one from the Alexandria database"}, "ground_state": {"method": "r²SCAN+rVV10", "program": "dft", "energy_above_hull_meV_per_atom": 51, "band_gap_eV": 2.65, "band_gap_with_spin_orbit_eV": 2.41, "magnetic_order": "none"}, "notes_on_the_results": {"notes": ["The remaining notes are on the crystal's structure and ground state.", "The crystal's relaxation moved far from the starting structure."]}, "run_times": {"this_property": ["HSE06 single point with band energies, 2 runs (12 atoms): 13 s (9 k-points, bands at 1 k-point) and 32 s (36 k-points, bands at 6 k-points) on 16 vCPUs (Intel Xeon).", "HSE06+SOC single point with band energies (12 atoms, 9 k-points, bands at 1 k-point): 61 s on 16 vCPUs (Intel Xeon).", "Together these used 28 vCPU-minutes."]}}